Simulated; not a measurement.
{"stack_from_the_bottom_up": "W(110) | about 10 Å of melt-quenched Ta2N | W(110)", "subject": "The electrical resistance and the adhesion of a thin melt-quenched film between two conductors, as at the floor of a via in a chip's wiring.", "series": ["Conductors on both sides of about 10 Å of melt-quenched Ta2N (what changes is the conductor)", "Liners between two crystals of W(110) (what changes is the liner, which is one sheet, a film of about 1 nm, or a few such films)"], "method": {"structure": "Plane-wave PAW r²SCAN in our DFT code, at 0 K, with a smooth cutoff centred on 510 eV and no spin–orbit coupling. The slab has 183 atoms and 85 Å², with vacuum beyond it and a dipole correction. Its crystals share one plane lattice, at which each bulk was relaxed along the normal. Each lead's outer planes keep that bulk's spacing, and the upper ones move as one block. The rest was relaxed with 10 k-points in the plane and 0.2 eV of Gaussian smearing, without spin.", "search": "The film's atoms were placed at random and heated to 5000 K between frozen leads, at a chosen density, on the learned potential PET-MAD-XS. It was cooled at once or within up to 7 ps (with every mass set to 40 u), and then briefly warmed to 700 K with the leads and its thickness free. Of 45 such quenches, PET-MAD picked the lowest that kept both leads whole and were nowhere much ordered, or else the least ordered. r²SCAN relaxed 3, which can order one further, and its lowest is given. So they're small samples of a very fast quench, chosen against order, and neither the film's lowest form nor a deposited film.", "resistance": "Landauer transmission at zero bias between two semi-infinite perfect crystals, from plane-wave PAW DFT in our DFT code, in r²SCAN, PBEsol and LAK (the meta-GGA of Lebeda, Aschebrock and Kümmel), all on one structure. The junction's potential comes from a slab of 303 atoms, with about 15 Å or more of each crystal, k-points that span 38 Å or more, a Gaussian smearing of 0.1 eV and no search for lower electronic states. Each crystal's potential comes from a bulk run of its own. The plane waves fade out smoothly around 510 eV in r²SCAN, 480 eV in PBEsol and 570 eV in LAK. The conductance per area, G, is averaged over the electrons' energies at 300 K, with the atoms at rest, and is summed over 62 inequivalent k-points in r²SCAN, on a fixed mesh of 12×10. With G₁ and G₂ the perfect crystals' ballistic conductances, the specific resistance is 1/G − (1/G₁ + 1/G₂)/2, a formula that takes the arriving electrons' directions to be randomised. 1 fΩ m² is 10⁻¹⁵ Ω m².", "adhesion": "The stack is parted at the weakest rigid cut that was found, which may run through the film, along one of its faces or just inside a lead. The rigid work of separation leaves each half's atoms as they were. The potentials ranked 65 partings, and r²SCAN their best 3. The relaxed work is the same cut's, and is lowered by any energy that the quenched film frees by rearranging, so that cut or another may relax to much less. The whole film is also parted rigidly from each lead, which strips off any of its light atoms that have bonded to that lead, and can leave one with no neighbour. Each half keeps the stack's plane lattice, and for the relaxed work was shaken and relaxed by r²SCAN, with no search for reconstructions. The energies are single points with 20 k-points and 0.15 eV of smearing, extrapolated to none, each with a search for lower electronic states, which tries other magnetic orders in r²SCAN only. PBEsol and RPBE use r²SCAN's structures, scaled evenly to their own mean volume of the two leads."}, "checks_and_errors": {"resistance": "This method missed its lab check. On sharp joins of 27 pairs of elemental metals, the main method differed from the resistances measured in cold, mostly sputtered multilayers by a factor of 1.8 on average, with 16 too high, and several off by over threefold. A magnet counted by a quarter of the sum of its two spins' resistances. Without the 4 pairs that mix most in those samples the mean factor was 1.6. Where two pairs' measurements differ by over 75%, it ordered them rightly 83% of the time. Through a layer of h-BN it was many orders of magnitude under the one measurement, whose transferred sheet may not have been in clean contact. We found no usable measurement for a conducting liner, a residue or a compound's join. As a second code, SIESTA with TBtrans repeated 88 of our smaller junctions in PBEsol, on the same structures and by the same formula. Of those, 53 had a liner or residue, and 81 were drawn at random. It gave no result on 2 more. It hadn't finished 2 more. Our DFT code's whole resistance differed from SIESTA's by a median 1.9%, and by at most 17%.", "adhesion": "Works of adhesion missed our lab check, on 12 similar pairs, nearly all with Cu. Clean cells at 0 K differed from the measurements, most of which were made hot, by 99% of their size on average (10 too high).", "our_tests_of_these_stacks": "In 12 stacks without a quenched film, longer leads with refined k-points moved the resistance by under 4%, but by 9% through graphene, and in eight denser k-points moved the work by under 1%. The other samples show how much the arrangement matters. No wider repeat or slower quench was tried.", "limits": "Each sample is one small periodic patch, whose atoms are at rest. Semilocal functionals can make an oxide or a nitride conduct too well."}, "layers_in_r²SCAN": {"lower W": {"crystal": "bcc", "surface_cells": 12, "principal_strains_in_the_plane_percent": [0.0, 0.0], "strain_along_the_normal_percent": 0.0}, "Ta2N": {"atoms": {"Ta": 42, "N": 21}, "atoms_per_nm2": 73.9, "range_of_their_heights_A": 9.83}, "upper W": {"crystal": "bcc", "surface_cells": 12, "principal_strains_in_the_plane_percent": [0.0, 0.0], "strain_along_the_normal_percent": 0.0, "least_angle_between_its_closest_rows_and_those_of_the_crystal_below_deg": 0}}, "resistance": {"by_method": {"r²SCAN": {"specific_resistance_fOhm_m2": 3.98, "conductance_per_fOhm_m2": 0.1913, "perfect_crystal's_ballistic_conductance_per_fOhm_m2": 0.801, "percent_of_channels_reflected": 76.1, "change_in_the_resistance_on_every_other_k_point_percent": -2.2}, "PBEsol": {"specific_resistance_fOhm_m2": 3.65, "conductance_per_fOhm_m2": 0.2096, "perfect_crystal's_ballistic_conductance_per_fOhm_m2": 0.889, "percent_of_channels_reflected": 76.4, "change_in_the_resistance_on_every_other_k_point_percent": -1.4}, "LAK": {"specific_resistance_fOhm_m2": 4.36, "conductance_per_fOhm_m2": 0.1729, "perfect_crystal's_ballistic_conductance_per_fOhm_m2": 0.7, "percent_of_channels_reflected": 75.3, "change_in_the_resistance_on_every_other_k_point_percent": 0.1}, "PBEsol+SOC": {"no_result": "It ran out of memory."}}, "range_across_methods_as_percent_of_their_mean": 17.8, "what_it_adds_to_a_via_of_10_by_10_nm_in_r²SCAN_ohm": 39.8}, "adhesion": {"the weakest cut": {"rigid_work_of_separation_J_m2": {"r²SCAN": 5.3, "PBEsol": 5.49, "RPBE": 4.48}, "relaxed_work_of_separation_J_m2": {"r²SCAN": 3.98, "PBEsol": 4.22, "RPBE": 3.3}, "where": "The cut leaves 11 Ta + 4 N of the film below it and 31 Ta + 17 N above.", "work_functions_of_the_relaxed_faces_in_r²SCAN_eV": {"lower half": 4.43, "upper half": 4.23}}, "lower W | Ta2N": {"rigid_work_of_parting_the_whole_film_from_that_lead_J_m2": {"r²SCAN": 6.16, "PBEsol": 6.37, "RPBE": 5.31}}, "Ta2N | upper W": {"rigid_work_of_parting_the_whole_film_from_that_lead_J_m2": {"r²SCAN": 5.85, "PBEsol": 6.03, "RPBE": 5.05}}}, "other_samples": [{"r²SCAN_energy_over_the_given_form_J_m2": 0.088, "r²SCAN_specific_resistance_fOhm_m2": 4.26, "r²SCAN_rigid_work_of_separation_J_m2": 5.28, "r²SCAN_relaxed_work_of_separation_J_m2": 3.75, "notes": ["The film is partly ordered.", "The cut leaves 11 Ta + 1 N of the film below it and 31 Ta + 20 N above.", "As the halves relaxed, 17 of the film's 63 atoms moved by over 0.5 Å, and the furthest went 1.0 Å."]}, {"r²SCAN_energy_over_the_given_form_J_m2": 0.649, "r²SCAN_specific_resistance_fOhm_m2": 3.98, "r²SCAN_rigid_work_of_separation_J_m2": 4.92, "r²SCAN_relaxed_work_of_separation_J_m2": 3.8, "notes": ["The film is disordered, apart from any layering.", "The cut leaves 10 Ta + 4 N of the film below it and 32 Ta + 17 N above.", "As the halves relaxed, none of the film's 63 atoms moved by over 0.5 Å, and the furthest went 0.5 Å."]}], "with_copper_for_comparison": {"Cu(111) | about 10 Å of melt-quenched Ta2N | Cu(111)": {"specific_resistance_fOhm_m2": {"r²SCAN": 2.77, "PBEsol": 2.63, "LAK": 2.91}, "rigid_work_of_separation_J_m2": {"r²SCAN": 2.93, "PBEsol": 3.08, "RPBE": 2.07}, "notes": ["The cut leaves the film whole, and tears 14 Cu from the lower lead (whose planes have 14)."]}}, "bonds_and_charges_in_r²SCAN": {"Ta2N": {"its_atoms": {"Ta": {"atoms": 42, "mean_bader_charge_e": 0.85}, "N": {"atoms": 21, "mean_bader_charge_e": -1.74}}, "their_neighbours": {"N-N": {"shortest_A": 2.54}, "N-Ta": {"shortest_A": 1.99, "within_2.59_A": {"for_each_atom": 4.7, "mean_A": 2.16}}, "N-W": {"shortest_A": 2.0, "within_2.59_A": {"for_each_atom": 0.8, "mean_A": 2.14}}, "Ta-N": {"shortest_A": 1.99, "within_2.59_A": {"for_each_atom": 2.4, "mean_A": 2.16}}, "Ta-Ta": {"shortest_A": 2.61, "within_3.48_A": {"for_each_atom": 9.6, "mean_A": 3.04}}, "Ta-W": {"shortest_A": 2.64, "within_3.48_A": {"for_each_atom": 1.8, "mean_A": 3.04}}}, "the_leads'_atoms_that_it_touches_beyond_that_range": {"W": {"atoms": 24, "mean_bader_charge_e": 0.01}}}, "the leads' deeper relaxed planes": {"lower W": {"W": {"atoms": 24, "mean_bader_charge_e": 0.02}}, "upper W": {"W": {"atoms": 24, "mean_bader_charge_e": 0.01}}}, "net_bader_charge_e_per_nm2": {"lower W": 0.9, "Ta2N": -0.9, "upper W": 0.1}}, "notes": ["The film is partly ordered: in its most ordered slice of 16 heavy atoms, the strongest Bragg peak off the normal has 0.87 of a lattice's amplitude, against 0.70 for random places.", "Of its 21 N atoms, the lower lead bonds to 3 and the upper to 3.", "As the halves relaxed, 4 of the film's 63 atoms moved by over 0.5 Å, and the furthest went 1.7 Å.", "r²SCAN found moments of up to 0.2 μB in the lower half and 0.4 μB in the rigid upper half, counting the slab's far faces. The other methods' single points lost them, so those moments may be an artefact of r²SCAN."], "structure": {"about": "The relaxed slab. Its first 24 atoms and its next 24 are perfect crystal, which the lower and the upper lead continue.", "cell_A": [[8.9632, 0.0, 0.0], [-4.4816, 9.507, 0.0], [0.0, 0.0, 44.0]], "atoms_A": [["W", 4.482, 3.169, 8.741], ["W", 6.722, 1.584, 8.741], ["W", 0.0, 0.0, 8.741], ["W", -2.241, 7.922, 8.741], ["W", 0.0, 6.338, 8.741], ["W", 2.241, 4.753, 8.741], ["W", 2.241, 1.584, 8.741], ["W", 4.482, 0.0, 8.741], ["W", 2.241, 7.922, 8.741], ["W", 4.482, 6.338, 8.741], ["W", -2.241, 4.753, 8.741], ["W", 0.0, 3.169, 8.741], ["W", 4.482, 1.584, 6.5], ["W", 6.722, 0.0, 6.5], ["W", 4.482, 7.922, 6.5], ["W", -2.241, 6.338, 6.5], ["W", 0.0, 4.753, 6.5], ["W", 2.241, 3.169, 6.5], ["W", 2.241, 0.0, 6.5], ["W", 0.0, 7.922, 6.5], ["W", 2.241, 6.338, 6.5], ["W", 4.482, 4.753, 6.5], ["W", 6.722, 3.169, 6.5], ["W", 0.0, 1.584, 6.5], ["W", 1.602, 3.167, 34.594], ["W", 3.843, 1.582, 34.594], ["W", 6.084, -0.002, 34.594], ["W", 3.843, 7.92, 34.594], ["W", -2.88, 6.336, 34.594], ["W", -0.639, 4.751, 34.594], ["W", -0.639, 1.582, 34.594], ["W", 1.602, -0.002, 34.594], ["W", -0.639, 7.92, 34.594], ["W", 1.602, 6.336, 34.594], ["W", 3.843, 4.751, 34.594], ["W", 6.084, 3.167, 34.594], ["W", 1.602, 4.751, 36.835], ["W", 3.843, 3.167, 36.835], ["W", 6.084, 1.582, 36.835], ["W", 8.324, -0.002, 36.835], ["W", -2.88, 7.92, 36.835], ["W", -0.639, 6.336, 36.835], ["W", -0.639, 3.167, 36.835], ["W", 1.602, 1.582, 36.835], ["W", 3.843, -0.002, 36.835], ["W", 1.602, 7.92, 36.835], ["W", 3.843, 6.336, 36.835], ["W", 6.084, 4.751, 36.835], ["W", 4.589, 7.897, 15.397], ["W", -2.279, 6.348, 15.47], ["W", -0.151, 4.765, 15.323], ["W", 2.198, 3.247, 15.632], ["W", 4.627, 1.598, 15.314], ["W", 2.264, 9.391, 15.588], ["W", 2.258, 6.263, 15.466], ["W", 4.487, 4.724, 15.458], ["W", 6.729, 3.143, 15.495], ["W", -0.04, 1.586, 15.571], ["W", 2.225, 0.074, 15.533], ["W", -0.067, 7.927, 15.386], ["W", 4.472, 6.333, 13.214], ["W", 6.692, 4.747, 13.194], ["W", 0.006, 3.146, 13.249], ["W", 2.238, 1.588, 13.25], ["W", 4.491, -0.005, 13.209], ["W", 2.243, 7.928, 13.229], ["W", 2.23, 4.747, 13.22], ["W", 4.471, 3.177, 13.223], ["W", 6.756, 1.575, 13.224], ["W", 0.007, 0.012, 13.26], ["W", -2.241, 7.927, 13.204], ["W", -0.006, 6.339, 13.203], ["W", 4.475, 4.755, 10.973], ["W", 6.724, 3.164, 10.998], ["W", 0.006, 1.583, 10.985], ["W", 2.236, 0.003, 10.998], ["W", 0.002, 7.922, 10.97], ["W", 2.239, 6.337, 10.988], ["W", 2.239, 3.165, 10.995], ["W", 4.484, 1.585, 10.983], ["W", 6.728, -0.001, 10.995], ["W", 4.478, 7.926, 10.99], ["W", -2.243, 6.338, 10.986], ["W", -0.002, 4.747, 10.983], ["W", -2.881, 7.98, 27.853], ["W", -0.681, 6.367, 27.714], ["W", 1.615, 4.749, 27.869], ["W", 3.807, 3.141, 27.914], ["W", 6.151, 1.569, 27.883], ["W", 3.831, 9.489, 27.878], ["W", 3.856, 6.329, 27.871], ["W", 6.085, 4.693, 27.841], ["W", -0.564, 3.173, 27.953], ["W", 1.498, 1.599, 27.952], ["W", 3.873, 0.091, 27.818], ["W", 1.574, 7.929, 27.905], ["W", 1.6, -0.006, 30.114], ["W", -0.653, 7.918, 30.095], ["W", 1.583, 6.339, 30.094], ["W", 3.845, 4.76, 30.118], ["W", 6.08, 3.169, 30.122], ["W", -0.655, 1.575, 30.135], ["W", 3.845, 7.912, 30.117], ["W", -2.868, 6.337, 30.073], ["W", -0.638, 4.761, 30.102], ["W", 1.612, 3.17, 30.138], ["W", 3.849, 1.575, 30.125], ["W", 1.596, 9.492, 30.125], ["W", 1.601, 1.581, 32.349], ["W", 3.841, -0.008, 32.346], ["W", 1.599, 7.917, 32.346], ["W", 3.842, 6.337, 32.339], ["W", 6.085, 4.757, 32.344], ["W", -0.642, 3.171, 32.348], ["W", 8.326, -0.008, 32.354], ["W", -2.88, 7.915, 32.346], ["W", -0.642, 6.341, 32.342], ["W", 1.597, 4.758, 32.351], ["W", 3.845, 3.168, 32.355], ["W", 6.08, 1.581, 32.352], ["Ta", -0.372, 7.063, 23.732], ["N", -2.232, 8.228, 23.893], ["N", 2.533, 4.8, 24.284], ["N", 5.791, 3.182, 19.273], ["Ta", 1.821, 8.378, 22.701], ["N", 1.587, 9.175, 20.631], ["Ta", 4.186, 4.831, 25.626], ["Ta", 0.91, 1.939, 22.827], ["Ta", 0.152, 3.487, 17.898], ["N", 3.422, 7.763, 21.683], ["N", 2.877, 1.754, 21.727], ["Ta", 1.893, 0.164, 20.702], ["N", 0.728, 6.551, 21.999], ["N", 3.191, 4.601, 19.078], ["N", -2.206, 7.599, 20.082], ["N", 2.837, 9.396, 24.254], ["Ta", 2.109, 8.347, 18.727], ["Ta", -2.809, 6.748, 25.364], ["N", 3.072, 4.735, 21.649], ["Ta", 3.616, 0.283, 23.113], ["N", 3.049, 1.689, 26.539], ["Ta", 1.936, 1.413, 18.24], ["Ta", -1.339, 3.118, 20.412], ["Ta", 4.88, 1.543, 20.544], ["Ta", 1.456, 6.088, 25.513], ["Ta", 4.757, 8.864, 23.185], ["Ta", 3.489, 3.267, 23.093], ["Ta", 4.693, 7.443, 20.185], ["Ta", 2.042, 0.122, 25.491], ["N", 3.091, 7.834, 16.842], ["Ta", 4.407, 9.307, 17.802], ["Ta", 8.169, 1.436, 25.444], ["Ta", -2.28, 7.754, 17.897], ["Ta", 2.117, 3.221, 20.367], ["Ta", 4.153, 3.163, 17.915], ["Ta", 0.29, 6.492, 17.578], ["Ta", 1.054, 9.186, 25.444], ["N", 3.497, 0.327, 19.4], ["Ta", 6.738, 1.718, 17.945], ["N", -0.66, 6.39, 25.682], ["Ta", -1.171, 4.335, 25.325], ["N", 1.345, 4.851, 16.788], ["Ta", 4.42, 0.063, 17.64], ["Ta", 7.908, 0.491, 20.689], ["Ta", 3.775, 6.145, 23.078], ["Ta", 1.831, 3.129, 25.509], ["Ta", 6.56, 1.618, 23.084], ["Ta", -0.146, 8.163, 20.464], ["N", 0.46, 4.405, 19.945], ["N", 0.092, 3.15, 24.23], ["N", 3.203, 1.642, 16.711], ["Ta", 6.044, 4.406, 23.227], ["Ta", -1.117, 5.765, 19.796], ["Ta", 6.571, 4.722, 17.754], ["Ta", 3.638, 7.943, 25.636], ["Ta", -0.113, 4.553, 22.549], ["N", 6.871, 2.92, 26.483], ["Ta", -2.436, 6.983, 22.142], ["Ta", 3.887, 6.144, 17.872], ["Ta", 4.854, 4.618, 20.526], ["Ta", 4.915, 2.247, 25.456], ["N", -2.006, 4.958, 21.472], ["Ta", 1.952, 5.976, 20.413]]}, "run_times": ["r²SCAN relaxation of a bulk crystal, in our DFT code (1 atoms): 4 s on 8 vCPUs (AMD EPYC).", "r²SCAN relaxation of the bulk crystals on their common plane lattice, in our DFT code (1 atoms): 7 s on 16 vCPUs (AMD EPYC).", "melting and quenching of the film with the learned potentials PET-MAD-XS and PET-MAD (183 atoms): 1,629 s on 16 vCPUs (AMD EPYC).", "r²SCAN relaxation of the stack, in our DFT code, 3 runs (183 atoms): 74 to 159 s each on one H100.", "r²SCAN single point, in our DFT code, in which at least one calculation stopped for want of memory, 5 runs: 1,153 to 5,943 s each on 32 vCPUs (AMD EPYC, AMD EPYC 9755, Intel Xeon).", "r²SCAN single point, in our DFT code, in which at least one calculation stopped for want of memory, 2 runs: 1,371 to 2,065 s each on 60 vCPUs (AMD EPYC, Intel Xeon).", "r²SCAN single point, in our DFT code, 14 runs (60 to 183 atoms): 44 to 300 s each on one H100.", "search for the weakest rigid cut with the learned potentials PET-MAD-XS and PET-MAD, 3 runs (183 atoms): 134 to 151 s each on 16 vCPUs (AMD EPYC).", "r²SCAN single point, in our DFT code, in which at least one calculation stopped for want of memory, 12 runs: 397 to 2,271 s each on 16 vCPUs (AMD EPYC, Intel Xeon).", "r²SCAN single point, in our DFT code, 9 runs (72 to 109 atoms): 2,481 to 13,923 s each on 32 vCPUs (AMD EPYC, AMD EPYC 9755, Intel Xeon).", "r²SCAN relaxation of one of the parted halves, in our DFT code, 3 runs (72 to 75 atoms): 215 to 612 s each on 16 vCPUs (AMD EPYC, Intel Xeon).", "PBEsol relaxation of a bulk crystal, in our DFT code (1 atoms): 8 s on 16 vCPUs (AMD EPYC).", "PBEsol single point, in our DFT code, 3 runs (60 to 75 atoms): 935 to 1,793 s each on 16 vCPUs (AMD EPYC, Intel Xeon).", "RPBE relaxation of a bulk crystal, in our DFT code (1 atoms): 7 s on 16 vCPUs (AMD EPYC).", "RPBE single point, in our DFT code, in which at least one calculation stopped for want of memory, 4 runs: 169 to 609 s each on 16 vCPUs (AMD EPYC, Intel Xeon).", "RPBE single point, in our DFT code, 7 runs (60 to 183 atoms): 23 to 101 s each on one H100.", "r²SCAN relaxation of one of the parted halves, in our DFT code, 3 runs (108 to 111 atoms): 31 to 35 s each on one H100.", "PBEsol single point, in our DFT code, 5 runs (75 to 183 atoms): 35 to 96 s each on one H100.", "PBEsol single point, in our DFT code, in which at least one calculation stopped for want of memory: 312 s on 16 vCPUs (AMD EPYC).", "PBEsol single point, in our DFT code (108 atoms): 1,410 s on 32 vCPUs (Intel Xeon).", "RPBE single point, in our DFT code, 2 runs (108 to 123 atoms): 1,105 to 5,924 s each on 32 vCPUs (AMD EPYC, Intel Xeon).", "PBEsol single point, in our DFT code, in which at least one calculation stopped for want of memory, 2 runs: 675 to 1,001 s each on 32 vCPUs (AMD EPYC, Intel Xeon).", "RPBE single point, in our DFT code, in which at least one calculation stopped for want of memory: 571 s on 32 vCPUs (AMD EPYC).", "r²SCAN transmission in our DFT code, 3 runs (303 atoms): 221 to 233 s each on one H100.", "PBEsol transmission in our DFT code (303 atoms): 196 s on one H100.", "LAK transmission in our DFT code (303 atoms): 240 s on one H100.", "transmission in our DFT code, with no result as it ran out of memory, 2 runs: 41 to 46 s each on one H100.", "PBEsol+SOC transmission in our DFT code, in which at least one calculation stopped for want of memory, 2 runs: 4 to 8 s each on 32 vCPUs (AMD EPYC, Intel Xeon)."]}